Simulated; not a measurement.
{"step": "CH2C(CH)O* → CH2C(C)O* + H*", "face": "Ru(0001)", "about": "Part of a network of reactions for the thermal atomic layer deposition of Ru on itself. The slab was cut from the crystal at rev-vdW-DF2's lattice (a = 2.711, c = 4.276 Å), and is 6.4 Å thick, with its lowest 50% of atoms held. In rev-vdW-DF2's tests of this slab with Cl, CO and an adatom, a finer k-mesh than the energies' moved an energy of adsorption by up to 0.01 eV (0.5%), a wider cell (where the site was the same) by 0.01 eV (0.6%), and more held layers by 0.07 eV (3.3%), where the percentages are of those energies' mean size.", "method": "Plane-wave PAW DFT in our DFT code. rev-vdW-DF2 made the structures and vibrations, from starts that learned potentials proposed, and r²SCAN+rVV10, optB88-vdW and RPBE are single points on those structures. optB88-vdW is close kin to rev-vdW-DF2, so their agreement shows little, and RPBE has no dispersion, so it binds large fragments too weakly. A star marks what is adsorbed. Each fragment is alone in its cell on a clean face, where a film that grows is crowded and rough. Energies are electronic, with no zero-point energy unless they say so. The slab is Ru64, with its lowest 32 atoms held, in a cell of 1.02 nm² by 22.5 Å, with a dipole correction. Its k-mesh is 2×2 shifted for structures and 3×3 shifted for energies, which are extrapolated from a Gaussian smearing of 0.2 eV. Each energy had a search for lower electronic states. rev-vdW-DF2's also tested for a magnet, and the other methods have spin only where it found one. Wavenumbers are with the slab held still, so by the reduced mass the stretch of a bond to one of its atoms is too low, by up to about half where that atom is much the lighter. Reactants and products are each at their lowest found, and apart, from runs that aren't among those timed here. Atoms count as bonded within 1.22 times the sum of their covalent radii plus 0.1 Å, and hollows of different stacking aren't told apart.", "search": "The learned potential PET-MAD began 18 scans and 40 guesses with the bonds half made, and refined the lowest, which it also tried at 24 other places. Another learned potential climbed from 32 copies of the lowest tops. DFT tried 3 of the lowest paths, and a lower one may exist. Moves between sites and conformers are taken to be faster than the step. One calculator jumped between all these structures, which is the likely cause of any warning on its trajectory's energy.", "known_errors": ["Against 15 barriers of small molecules on Ru, Rh, Ir and NiAl, derived from measurements (three are those of functionals that match molecular beams, one of them RPBE), the mean absolute error was 0.41 eV (46% of the mean size) in rev-vdW-DF2, 0.50 (55%) in r²SCAN+rVV10, 0.35 (39%) in optB88-vdW and 0.16 (18%) in RPBE. On average rev-vdW-DF2 put the 7 from the gas 0.56 eV (77%) too low, the 5 splittings on the surface 0.29 eV (31%) too low and the 3 recombinations 0.28 eV (22%) too high. In rev-vdW-DF2, 29 differences between them of over 0.2 eV (0.87 on average) were 58% off, and 86% had the right sign. So rev-vdW-DF2 missed our pass mark (0.2 eV and 25%, with differences under 50% off and 85% right in sign). RPBE met it. Trends between faces are barely tested. No measured case had a halogen, a precursor or a large ligand, or was on Mo or a silicide.", "A random 162 steps were searched again on PET-MAD alone, about three times as hard and from another seed. In rev-vdW-DF2 its top was over 0.1 eV lower (about 14% of a typical barrier) in 24, and that much higher in 11. Only 10 of the lower ones were converged saddles that lead to the products, and those were at most 0.5 eV lower.", "As a test of the program alone, VASP made r²SCAN+rVV10 single points on the same structures for 1099 steps of smaller fragments without spin. Its barriers differed from our DFT code's by a mean 0.004 eV (0.6% of their mean size), and by at most 0.03."], "outcome": "The top is a saddle that was converged on DFT's forces, with a negative curvature along its mode. DFT relaxations from its two sides gave the structures before and after it. Those could stop at 0.05 eV/Å, so either may be a shelf and no true minimum.", "top_above_the_reactants_eV": {"rev-vdW-DF2": 0.37, "r²SCAN+rVV10": 0.36, "optB88-vdW": 0.41, "RPBE": 0.41, "range": "0.05 eV, 13% of their mean size (0.05 eV without RPBE)"}, "reaction_energy_eV": {"rev-vdW-DF2": -0.27, "r²SCAN+rVV10": -0.33, "optB88-vdW": -0.23, "RPBE": -0.22, "range": "0.11 eV, 42% of their mean size (0.10 eV without RPBE)", "signs": "agree"}, "rates": {"about": "By transition-state theory, at kT/h over the highest in free energy of the top and the two sides, with no tunnelling, diffusion or count of equivalent paths. Where two fragments meet, a constant is per site, and is to be multiplied by both coverages. The adsorbate's atoms vibrate harmonically on a rigid slab, with imaginary modes and those under 50 cm⁻¹ raised to that, which understates the entropy of what is loosely bound.", "°C": [200, 300, 400], "forward": {"rev-vdW-DF2_zero_point_change_to_the_top_eV": -0.12, "rev-vdW-DF2_prefactor_over_the_top_at_300_°C_per_s": "8.7e+12", "log10_rate_constant_per_s": {"rev-vdW-DF2": [10.2, 10.7, 11.1], "r²SCAN+rVV10": [10.3, 10.8, 11.2], "optB88-vdW": [9.7, 10.3, 10.8], "RPBE": [9.7, 10.3, 10.8], "range": [0.6, 0.5, 0.4], "range_without_RPBE": [0.6, 0.5, 0.4]}}, "backward": {"rev-vdW-DF2_zero_point_change_to_the_top_eV": -0.02, "rev-vdW-DF2_prefactor_over_the_top_at_300_°C_per_s": "1.1e+13", "log10_rate_constant_per_s": {"rev-vdW-DF2": [6.4, 7.6, 8.5], "r²SCAN+rVV10": [5.9, 7.2, 8.1], "optB88-vdW": [6.4, 7.6, 8.5], "RPBE": [6.5, 7.7, 8.5], "range": [0.6, 0.5, 0.4], "range_without_RPBE": [0.5, 0.4, 0.4]}}}, "in_rev-vdW-DF2": {"apart": {"CH2C(CH)O*": "C to 3 Ru; C to 1 Ru (×2); O to 1 Ru", "CH2C(C)O*": "C to 3 Ru; C to 1 Ru (×2); O to 1 Ru", "H*": "H to 3 Ru"}, "along_the_path": {"before": {"eV_against_the_top_on_the_structures_mesh": -0.4, "parting_C1–H2_Å": 1.13, "bonded": "C to 3 Ru; C to 1 Ru (×2); O to 1 Ru"}, "top": {"eV_against_the_top_on_the_structures_mesh": 0.0, "parting_C1–H2_Å": 1.61, "bonded": "C to 3 Ru; H to 1 Ru; C to 1 Ru (×2); O to 1 Ru"}, "after": {"eV_against_the_top_on_the_structures_mesh": -0.63, "parting_C1–H2_Å": 3.23, "bonded": "C to 3 Ru; H to 3 Ru; C to 1 Ru (×2); O to 1 Ru"}}, "at_the_top": {"bonds_to_the_slab_Å": {"C1–Ru(s)": [1.98, 2.04, 2.12], "H2–Ru(s)": [1.68], "C3–Ru(s)": [2.18], "C4–Ru(s)": [2.29], "O7–Ru(s)": [2.1]}, "own_bonds_Å": {"C1–C3": 1.47, "C3–C4": 1.42, "C4–H5": 1.09, "C4–H6": 1.09, "C3–O7": 1.33}, "bader_charge_e": -0.95, "bader_charges_e": {"C1": -0.47, "H2": -0.04, "C3": 0.61, "C4": -0.14, "H5": 0.05, "H6": 0.06, "O7": -1.02}, "work_function_eV": {"clean": 5.3, "with_it": 5.14}, "d_band_centre_of_the_bonded_atoms_when_clean_eV": -1.46, "largest_move_of_a_slab_atom_Å": 0.15, "wavenumbers_cm-1": "836i 110 185 248 325 342 388 435 539 631 640 722 879 920 959 1170 1272 1416 1769 3024 3113", "structure_Å": "C1 0.00 0.00 1.25; H2 -0.23 1.50 1.80; C3 -0.71 -1.04 2.02; C4 -2.08 -0.78 2.31; H5 -2.38 0.22 2.63; H6 -2.68 -1.61 2.70; O7 -0.19 -2.27 2.07; Ru(s) -1.61 -0.70 0.07; Ru(s) 1.37 -0.71 0.01; Ru(s) -0.14 1.69 0.13; Ru(s) -0.13 -2.99 0.10"}}, "run_times": ["a search for a fragment's poses with the learned potential PET-MAD (71 atoms): 146 s on 16 vCPUs (AMD EPYC).", "a search for a step's saddles with the learned potential PET-MAD (71 atoms): 560 s on 16 vCPUs (AMD EPYC).", "rev-vdW-DF2 search for a saddle and its ends in our DFT code, with the learned potential PET-MAD choosing the steps, 2 runs (71 atoms): 379 to 470 s each on 16 vCPUs (AMD EPYC).", "rev-vdW-DF2 relaxation of a slab in our DFT code (64 atoms): 29 s on 16 vCPUs (AMD EPYC).", "rev-vdW-DF2 single point on a slab in our DFT code, with a search for lower electronic states, 3 runs (64 to 71 atoms): 16 to 310 s each on 16 vCPUs (AMD EPYC).", "r²SCAN+rVV10 single point on a slab in our DFT code, with a search for lower electronic states, 2 runs (64 to 71 atoms): 130 to 209 s each on 16 vCPUs (AMD EPYC).", "optB88-vdW single point on a slab in our DFT code, with a search for lower electronic states, 2 runs (64 to 71 atoms): 32 to 70 s each on 16 vCPUs (AMD EPYC).", "RPBE single point on a slab in our DFT code, with a search for lower electronic states, 2 runs (64 to 71 atoms): 24 to 32 s each on 16 vCPUs (AMD EPYC).", "searches for saddles and their ends with a learned potential, and not DFT (71 atoms): 13 s on one shared H100.", "rev-vdW-DF2 force constants of an adsorbate by finite differences in our DFT code, 2 runs (71 atoms): 246 to 247 s each on 16 vCPUs (AMD EPYC)."]}